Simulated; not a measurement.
{"formula": "Cs4NpO5", "space_group": "I4", "property": "Mössbauer parameters", "of": {"nucleus": "237Np"}, "method": {"name": "r²SCAN", "program": "dft", "known_error": "In our tests its isomer shifts missed 6 measured ones by 6 mm/s on average, of a range of 92."}, "notes": ["The parameters are for atoms at rest. They are calculated with harder PAW data than usual. Velocities are for the γ ray of 59.54 keV. They are calculated without the U, on the structure and in the magnetic order that r²SCAN+U gave. The coupling is eQVzz, for the ground level's tabulated quadrupole moment Q of +3886 mb (Stone, IAEA, INDC(NDS)-0833, 2021).", "The isomer shift is against NpAl₂, from the density at the nucleus by a straight line that is fitted to the measured shifts of 6 sites. So few sites, of which only one is in a metal, make the known error itself unsure. The one of Np(VI) was missed by 16 mm/s when it was left out of the fit. We haven't compared this nucleus's calculated couplings with measured ones.", "Spin–orbit coupling is left out, which can move the gradients at and beside Np. In our tests it moved some heavy elements' by next to nothing, and Bi's in Bi₂Se₃ by over half.", "The gradients are those of the magnetic state, whose order, uneven filling of the orbitals or slight distortion can give a site a gradient or an asymmetry that the structure's symmetry forbids.", "The remaining notes are on the crystal's structure and ground state.", "The ground state's moments on neptunium are the spins alone, without the orbital moments that spin–orbit coupling brings. The real moments on neptunium, and their order, may be quite different, or they may vanish.", "With spin–orbit coupling a gap in r²SCAN+U is usually too narrow, so it needn't be nearer the real one than the gap without.", "r²SCAN+U can choose the wrong magnetic order, or give one to a crystal that really has none."], "caution": "The crystal's structure or ground state is in some doubt; see the notes after the results.", "values": {"sites": {"Np": {"isomer_shift_mm_per_s": -55, "quadrupole_coupling_mm_per_s": null}}}, "structure": {"cell": {"a": 9.089, "c": 5.835}, "sites": [["Cs", "8c", 0.0981, 0.2994, 0], ["Np", "2a", 0, 0, 0.4773], ["O", "2a", 0, 0, 0.1195], ["O", "8c", 0.0729, 0.2072, 0.4965]], "relaxed_in": "r²SCAN+U (U = 1 eV on Np)", "starting_structure": "a calculated one from the Alexandria database"}, "ground_state": {"method": "r²SCAN+U", "program": "dft", "energy_above_hull_meV_per_atom": 54, "magnetic_order": "antiferromagnetic", "kind_of_order_is_decided_in_this_method": false}, "notes_on_the_results": {"notes": ["At Np the calculation gives a quadrupole coupling eQVzz of +143.16 mm/s, from Vzz = +73.2 along c (towards a neighbouring O) and η = 0, with Vzz in 10²¹ V/m².", "No quadrupole coupling is given as a value, since the f shell may be partly filled, and this calculation can't be relied on for which of its orbitals are filled.", "No hyperfine field is given, since at Np it usually comes mostly from the 5f electrons' orbital moment, which needs spin–orbit coupling.", "The remaining notes are on the crystal's structure and ground state.", "The crystal lies 54 meV per atom above another structure of this formula, one built by analogy with a form of Tl₄NpO₅, in space group I4/m.", "The magnetic order is undecided, since the lowest states are too close to rank with confidence.", "The gap depends on the order: in r²SCAN+U and on the same k-points, another state, with a net moment of 1.0 μB per formula unit, has a gap that is 0.17 eV narrower.", "The electrons with a U may settle in several states, and this is the lowest that a search found in this cell."]}, "run_times": {"this_property": ["r²SCAN single point, 2 runs (20 atoms, spin-polarised): 75 s (24 k-points) and 98 s (84 k-points) on 16 vCPUs (Intel Xeon).", "r²SCAN single point with electric field gradients (20 atoms, 84 k-points, spin-polarised, 800 eV cutoff): 7.8 min on 16 vCPUs (Intel Xeon).", "Together these used 2.9 vCPU-hours."]}}